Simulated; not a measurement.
{"formula": "LaZn2Al", "space_group": "Cmcm", "property": "electric field gradients and quadrupole couplings", "method": {"name": "r²SCAN", "program": "dft", "known_error": "In our tests on 74 crystals, 83 quadrupole couplings of various elements lay typically 10% from the measured ones, and within 25% four times in five, though small ones can be far off."}, "notes": ["The gradients are for atoms at rest. Vzz is the tensor's principal value of largest size. A coupling is the size of eQVzz/h, for the isotope's tabulated quadrupole moment Q (Stone, IAEA, INDC(NDS)-0833, 2021)."], "caution": "Some of these results are doubtful; see the notes after them.", "values": {"sites": {"La": {"Vzz_1e21_V_per_m2": 2.88, "asymmetry": 0.92, "isotope": "139La", "quadrupole_coupling_size_MHz": 14.4, "highest_NQR_line_MHz": 2.8}, "Zn": {"Vzz_1e21_V_per_m2": -2.26, "asymmetry": 0.12, "isotope": "67Zn", "quadrupole_coupling_size_MHz": 6.66, "highest_NQR_line_MHz": 1.99}, "Al": {"Vzz_1e21_V_per_m2": -1.1, "asymmetry": 0.42, "Vzz_axis": "along b", "isotope": "27Al", "quadrupole_coupling_size_MHz": 3.89, "highest_NQR_line_MHz": 1.13}}}, "structure": {"cell": {"a": 4.628, "b": 10.737, "c": 6.643}, "sites": [["La", "4c", 0, 0.1015, 0.25], ["Zn", "8f", 0, 0.3842, 0.0605], ["Al", "4c", 0, 0.8014, 0.25]], "relaxed_in": "r²SCAN", "starting_structure": "a calculated one from the Alexandria database"}, "ground_state": {"method": "r²SCAN", "program": "dft", "energy_above_hull_meV_per_atom": 37, "magnetic_order": "none"}, "notes_on_the_results": {"notes": ["By Löwdin's projections, Al's p orbital along the axis of Vzz holds 1.00 electrons, and the two across it 0.96 each on average. These counts move charge from anions to cations, so they compare only between sites with like neighbours, and to about 0.03 electron. In our tests an imbalance of under 0.2 electron followed the gradient poorly.", "At La and Zn, a coarser mesh of k-points may change the gradient by up to a quarter, or by 0.04 × 10²¹ V/m² where it is small.", "Where the asymmetry is near 1, Vzz's sign and axis say little."]}, "run_times": {"this_property": ["r²SCAN single point with electric field gradients, 2 runs (8 atoms): 13 s (1,120 k-points) and 25 s (2,700 k-points) on 16 vCPUs (AMD EPYC).", "r²SCAN single point (8 atoms, 576 k-points): 28 s on 4 vCPUs (AMD EPYC).", "Together these used 12 vCPU-minutes."]}}